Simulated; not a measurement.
{"formula": "RbKRuBr6", "space_group": "C2", "property": "band gap", "method": {"name": "HSE06, without phonons or spin–orbit coupling", "program": "dft", "known_error": "In our one test on a magnet of a 4d or 5d metal HSE06's gap was about 2 eV wider than the measured one, and in 44 magnetic insulators of 3d metals it missed by 0.7 eV on average."}, "notes": ["Whether the gap is direct is judged in the zone of the magnetic cell, which is twice as large as the crystal's primitive cell and folds its bands.", "The remaining notes are on the crystal's structure and ground state.", "r²SCAN+rVV10 can choose the wrong magnetic order, or give one to a crystal that really has none."], "caution": "The crystal's structure or ground state is in some doubt; see the notes after the results.", "values": {"band_gap_eV": 1.83, "gap_type": "direct", "least_direct_gap_eV": 1.83}, "structure": {"cell": {"a": 8.373, "b": 10.988, "c": 7.317, "beta": 100.94}, "sites": [["Rb", "2a", 0, 0, 0], ["K", "2b", 0, 0.6805, 0.5], ["Ru", "2b", 0, 0.2637, 0.5], ["Br", "4c", 0.1616, 0.2649, 0.2438], ["Br", "4c", 0.179, 0.4224, 0.6737], ["Br", "4c", 0.1828, 0.1055, 0.6713]], "relaxed_in": "r²SCAN+rVV10", "starting_structure": "a calculated one from the Alexandria database"}, "ground_state": {"method": "r²SCAN+rVV10", "program": "dft", "energy_above_hull_meV_per_atom": 112, "band_gap_eV": 0.56, "magnetic_order": "antiferromagnetic"}, "notes_on_the_results": {"notes": ["The remaining notes are on the crystal's structure and ground state.", "The crystal's relaxation began in space group P312 with 9 atoms in the primitive cell, and didn't keep that symmetry.", "The ground state leaves out spin–orbit coupling, which is strong on Ru, and can change or remove the moments, and with them the order and any gap."]}, "run_times": {"this_property": ["HSE06 single point with band energies (18 atoms, 12 k-points, bands at 3 k-points, spin-polarised): 70 s on 32 vCPUs (Intel Xeon)."]}}